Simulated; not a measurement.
{"series": "The resistance of grain boundaries in CoAl (CsCl type): symmetric tilt about [-111]", "what_changes": "the tilt angle, which is 0° on (110). A member keeps its usual name, which may be another description of the same boundary.", "about": "These values are gathered from the members' own records, and the series may have further members that aren't given here. A pair of members is compared in the methods that have both. The methods disagree on it if two put it in opposite orders, each by more than any stated margin, and it's otherwise too close to tell if one is within that margin. Signs are counted likewise. A percentage is null where the mean size is within the margin. Agreement between methods doesn't show that they're right.", "quantities": [{"quantity": "the specific resistance at 300 K, in fΩ m²", "methods_and_checks": [{"for": ["Σ31 (651)[-111] symmetric tilt boundary, at 17.9°", "Σ21 (541)[-111] symmetric tilt boundary, at 21.8°", "Σ39 (752)[-111] symmetric tilt boundary, at 32.2°", "Σ37 (743)[-111] symmetric tilt boundary, at 50.6°"], "about": "The resistance leaves out the perfect crystals' ballistic one. We found no usable measurement of the resistance of a boundary or fault in such a compound. On elemental metals' clean boundaries this method missed its lab check, as in earlier studies, since real polycrystals resisted up to several times as much."}, {"for": ["Σ13 (431)[-111] symmetric tilt boundary, at 27.8°", "Σ7 (321)[-111] symmetric tilt boundary, at 38.2°", "Σ19 (532)[-111] symmetric tilt boundary, at 46.8°", "Σ3 (112)[1-10] symmetric tilt boundary, at 60°"], "about": "The resistance leaves out the perfect crystals' ballistic one. We found no usable measurement of the resistance of a boundary or fault in such a compound. On elemental metals' clean boundaries this method missed its lab check, as in earlier studies, since real polycrystals resisted up to several times as much."}], "members": [{"member": "Σ31 (651)[-111] symmetric tilt boundary, at 17.9°"}, {"member": "Σ21 (541)[-111] symmetric tilt boundary, at 21.8°"}, {"member": "Σ13 (431)[-111] symmetric tilt boundary, at 27.8°"}, {"member": "Σ39 (752)[-111] symmetric tilt boundary, at 32.2°"}, {"member": "Σ7 (321)[-111] symmetric tilt boundary, at 38.2°"}, {"member": "Σ19 (532)[-111] symmetric tilt boundary, at 46.8°"}, {"member": "Σ37 (743)[-111] symmetric tilt boundary, at 50.6°"}, {"member": "Σ3 (112)[1-10] symmetric tilt boundary, at 60°"}]}]}